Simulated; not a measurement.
{"formula": "MnIn(BO3)2", "space_group": "P-1", "property": "dielectric response", "method": {"name": "r²SCAN+U (U = 1.7 eV on Mn) finite displacements for the vibrations and the Born charges, by forces and Berry phases, and HSE06 perturbation theory for the electronic permittivity, at 0 K, in its magnetic order", "program": "dft", "known_error": "In our tests of this method on magnetic insulators in which HSE06 gave a value, most of them with a U, the electronic permittivity was typically 5% from the measured one (12 crystals, whose mean errors reached 10%), and the static one typically 7% (15, many measured at room temperature, whose mean errors reached 21%)."}, "notes": ["Perturbation theory here doesn't take r²SCAN with spin, so the electronic permittivity is HSE06's, on the same structure.", "The indices and the reflectance, at normal incidence, hold well below the gap and above the vibrations, and the polarisability is by Clausius and Mossotti's relation. A single permittivity is a mean over directions, and the single index and the reflectance follow from the mean electronic permittivity. The principal indices are listed lowest first, and the birefringence is their spread.", "Tensors have x along a and y in the plane of a and b, and a Born tensor is that of the atom at its site's listed position, with a row for each direction of the field. An element's sites are numbered in the structure's order.", "The listed frequencies are harmonic, at Γ and transverse, with each degenerate set given once. Stability away from Γ wasn't calculated.", "The remaining notes are on the crystal's structure and ground state.", "In our tests on oxides, the gap in r²SCAN with a U missed measured ones by 0.5 eV on average, and was about as often too wide as too narrow.", "r²SCAN+U can choose the wrong magnetic order, or give one to a crystal that really has none."], "structure": {"cell": {"a": 4.661, "b": 4.73, "c": 5.626, "alpha": 89.87, "beta": 66.55, "gamma": 62.04}, "sites": [["Mn", "1a", 0, 0, 0], ["In", "1g", 0, 0.5, 0.5], ["B", "2i", 0.4956, 0.7575, 0.2366], ["O", "2i", 0.2042, 0.0363, 0.2335], ["O", "2i", 0.2166, 0.2231, 0.7641], ["O", "2i", 0.4985, 0.4699, 0.2517]], "relaxed_in": "r²SCAN+U (U = 1.7 eV on Mn)", "starting_structure": "a calculated one from the Alexandria database"}, "values": {"static_permittivity": 9.64, "electronic_permittivity": 3.77, "ionic_permittivity": 5.87, "refractive_index": 1.94, "principal_refractive_indices": [1.818, 1.953, 2.048], "birefringence": 0.23, "reflectance_below_the_gap": 0.103, "electronic_polarisability_Å3_per_formula_unit": 11.2, "static_permittivity_tensor": [[9.81, 0.11, 1.2], [0.11, 9.49, -0.05], [1.2, -0.05, 9.63]], "electronic_permittivity_tensor": [[4.13, 0.17, 0.02], [0.17, 3.72, -0.24], [0.02, -0.24, 3.47]], "born_charges_e": [{"site": "Mn", "mean": 3.32, "tensor": [[3.62, 0.24, 0.03], [0.15, 3.13, -0.14], [-0.01, -0.33, 3.21]]}, {"site": "In", "mean": 3.67, "tensor": [[3.48, 0.21, 0.13], [0.05, 3.57, -0.35], [0.07, 0, 3.95]]}, {"site": "B", "mean": 2.29, "tensor": [[3.23, -0.24, -0.03], [0.23, 2.86, -0.06], [-0.19, -0.3, 0.78]]}, {"site": "O1", "mean": -1.91, "tensor": [[-2.15, 0.6, -0.64], [0.43, -2.08, -0.17], [-0.46, -0.11, -1.5]]}, {"site": "O2", "mean": -1.95, "tensor": [[-2.73, -0.18, 0.27], [-0.31, -1.67, 0.61], [0.24, 0.5, -1.46]]}, {"site": "O3", "mean": -1.92, "tensor": [[-1.9, -0.41, 0.33], [-0.44, -2.47, -0.14], [0.38, 0.07, -1.4]]}], "infrared_active_frequencies_cm-1": [157, 181, 206, 245, 250, 300, 353, 434, 454, 649, 673, 713, 942, 1186, 1274], "permittivity_that_each_adds": [1.19, 0.41, 0.82, 0.75, 0.03, 0.4, 0.21, 0.72, 0.33, 0.07, 0.06, 0.21, 0.01, 0.37, 0.29], "other_optical_frequencies_cm-1": [220, 260, 323, 333, 375, 483, 629, 641, 737, 931, 1182, 1289], "highest_polar_longitudinal_frequency_cm-1": 1419}, "ground_state": {"method": "r²SCAN+U", "program": "dft", "energy_above_hull_meV_per_atom": 10, "magnetic_order": "antiferromagnetic"}, "notes_on_the_results": {"notes": ["Of the 5.87 that the ions add to the mean permittivity, 1.19 comes from the vibration at 157 cm⁻¹ (kinetic energy 55% O and 34% In), 0.82 from that at 206 cm⁻¹ (50% O and 40% In) and 0.75 from that at 245 cm⁻¹ (49% Mn and 44% O). The polar vibrations' mean frequency, weighted by what each adds and taken over inverse squares, is 236 cm⁻¹.", "The lowest optical vibration's kinetic energy is 55% O and 34% In, and the highest one's 75% B and 25% O.", "The structure's symmetry forbids piezoelectricity.", "For comparison, the crystal was relaxed again and calculated wholly in PBEsol, with a U of 3.9 eV on Mn. Its volume there is 0.1% larger. Its gap on the k-mesh is then 1.44 eV. That gives a mean electronic permittivity of 4.59 and a static one of 10.7, with the lowest vibration at 150 cm⁻¹. That relaxation, and any run in PBEsol with phonons or Berry phases, count in this record's times, but not in its values."]}, "run_times": {"this_property": ["r²SCAN+U finite-difference Γ-point phonons with their ground state (20 atoms, 90 k-points, spin-polarised): 4.6 min on 16 vCPUs (AMD EPYC).", "r²SCAN+U single point with Berry-phase polarisation, 31 runs (20 atoms, 140 k-points, spin-polarised): 17 to 58 s each on 16 vCPUs (Intel Xeon), summing to 20 min.", "HSE06 single point (20 atoms, 24 k-points, spin-polarised): 2.7 min on 16 vCPUs (Intel Xeon).", "HSE06 DFPT permittivity and Born charges with their ground state (20 atoms, 24 k-points, further k-points of its own for the field's response, spin-polarised): 7.1 min on 16 vCPUs (Intel Xeon).", "PBEsol+U single point, 4 runs (20 atoms, spin-polarised): from 10 s (30 k-points, light settings) to 16 s (60 k-points) on 4 vCPUs (AMD EPYC), summing to 51 s.", "PBEsol+U single point (20 atoms, 216 k-points, spin-polarised): 19 s on 16 vCPUs (AMD EPYC).", "PBEsol+U search for the lowest filling of the orbitals, 2 runs (20 atoms, 18 k-points, spin-polarised, light settings): 6 to 7 s each on 4 vCPUs (AMD EPYC).", "PBEsol+U relaxation (20 atoms, 60 k-points, spin-polarised, 6 steps): 17 s on 16 vCPUs (AMD EPYC).", "PBEsol+U single point with band energies, 3 runs (20 atoms, 216 k-points, spin-polarised): from 14 s (bands at 45 k-points) to 31 s (bands at 194 k-points) on 16 vCPUs (AMD EPYC), summing to 64 s.", "PBEsol+U DFPT Γ-point phonons, permittivity and Born charges with their ground state (20 atoms, 90 k-points, further k-points of its own for the field's response, spin-polarised): 2.3 min on 16 vCPUs (Intel Xeon).", "Together these used 10 vCPU-hours."]}}